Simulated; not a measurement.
{"formula": "Cs2Pa3NpO12", "space_group": "R-3m", "property": "Bader charges", "method": {"name": "r²SCAN, with Bader's analysis of the density", "program": "our DFT code", "known_error": "In our tests on over 100 crystals, our DFT code's and VASP's mean charges of an element differed by 0.01 e in the median, and by about 0.3 e at most, in perchlorates, where our DFT code's match a calculation with all the electrons."}, "notes": ["Sites are numbered by element in the order of the structure's list, and are given only where an element's atoms differ by 0.05 e or more.", "A Bader charge is not an oxidation state: in a salt it's usually smaller, and in an alloy it also counts how the atoms share the space.", "Our own script averages the atoms' charges, and gives any maximum of the density on a bond between two like atoms of a non-metal or metalloid to those atoms.", "The values leave out spin–orbit coupling.", "The remaining notes are on the crystal's structure and ground state.", "Few compounds of Pa have been made, so a missing competing phase is likelier than usual.", "The ground state's two gaps alone don't show whether spin–orbit coupling has inverted the bands.", "Where empty 5f levels set the gap, that in r²SCAN can be far narrower than a hybrid functional's, and we haven't tested it against measurement.", "With spin–orbit coupling a gap in r²SCAN is usually too narrow, unless the bands are inverted, so it needn't be nearer the real one than the gap without."], "structure": {"cell": {"a": 7.985, "c": 19.739}, "sites": [["Cs", "6c", 0, 0, 0.3821], ["Pa", "9d", 0.5, 0, 0.5], ["Np", "3a", 0, 0, 0], ["O", "18h", 0.1193, 0.8807, 0.9419], ["O", "18h", 0.1276, 0.8724, 0.1904]], "relaxed_in": "r²SCAN", "starting_structure": "a calculated one from the Alexandria database"}, "values": {"mean_charges_e": {"Cs": 0.93, "Pa": 3.0, "Np": 2.97, "O": -1.15}, "charges_of_unlike_sites_e": {"O1": -1.08, "O2": -1.22}, "mean_basin_volumes_Å3": {"Cs": 42.7, "Pa": 15.9, "Np": 13.2, "O": 17.7}}, "ground_state": {"method": "r²SCAN", "program": "our DFT code", "energy_above_hull_meV_per_atom": 27, "magnetic_order": "none"}, "run_times": {"this_property": ["Our DFT code, r²SCAN single point with Bader charges (18 atoms, 5×5×5 k-mesh): 64 s on 4 vCPUs (Intel Xeon)."]}}